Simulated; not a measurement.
{"formula": "Sr2Sc4As3O2", "space_group": "I4/mmm", "property": "Bader charges", "method": {"name": "r²SCAN, with Bader's analysis of the density", "program": "our DFT code", "known_error": "In our tests on over 100 crystals, our DFT code's and VASP's mean charges of an element differed by 0.01 e in the median, and by about 0.3 e at most, in perchlorates, where our DFT code's match a calculation with all the electrons."}, "notes": ["A Bader charge is not an oxidation state: in a salt it's usually smaller, and in an alloy it also counts how the atoms share the space.", "Our own script averages the atoms' charges, and gives any maximum of the density on a bond between two like atoms of a non-metal or metalloid to those atoms.", "Electrons between the atoms, as in an electride, count as an atom's unless the density has a maximum there."], "values": {"mean_charges_e": {"Sr": 1.37, "Sc": 1.58, "As": -2.02, "O": -1.49}, "mean_basin_volumes_Å3": {"Sr": 19.9, "Sc": 11.2, "As": 35.6, "O": 13.9}}, "structure": {"cell": {"a": 4.308, "c": 23.632}, "sites": [["Sr", "4e", 0, 0, 0.3059], ["Sc", "8g", 0, 0.5, 0.0754], ["As", "2a", 0, 0, 0], ["As", "4e", 0, 0, 0.1617], ["O", "4e", 0, 0, 0.416]], "relaxed_in": "r²SCAN", "starting_structure": "a calculated one from the Alexandria database"}, "ground_state": {"method": "r²SCAN", "program": "our DFT code", "energy_above_hull_meV_per_atom": 27, "magnetic_order": "none"}, "run_times": {"this_property": ["Our DFT code, r²SCAN single point with Bader charges (11 atoms, 512 k-points): 30 s on 4 vCPUs (AMD EPYC)."]}}